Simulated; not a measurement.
{"formula": "SrFe(PO4)F2", "space_group": "P2_1/c", "property": "band gap", "method": {"name": "HSE06, without phonons or spin–orbit coupling", "program": "dft", "known_error": "In our tests on 44 magnetic insulators of 3d metals, HSE06 missed the measured gap, mostly an edge of absorption, by 0.7 eV on average, and was usually too wide."}, "notes": ["Whether the gap is direct is judged in the zone of the magnetic cell, which is twice as large as the crystal's primitive cell and folds its bands.", "Excitations within a partly filled d shell can absorb light far below this gap.", "The remaining notes are on the crystal's structure and ground state.", "r²SCAN+U can choose the wrong magnetic order, or give one to a crystal that really has none."], "values": {"band_gap_eV": 3.62, "gap_type": "direct", "least_direct_gap_eV": 3.62, "sizes_of_the_largest_moments_within_atomic_spheres_μB": {"Fe": 4.09}}, "structure": {"cell": {"a": 5.212, "b": 12.235, "c": 7.761, "beta": 117.8}, "sites": [["Sr", "4e", 0.1458, 0.2056, 0.6877], ["Fe", "2a", 0, 0, 0], ["Fe", "2d", 0.5, 0, 0.5], ["P", "4e", 0.3691, 0.6153, 0.3044], ["O", "4e", 0.2213, 0.6026, 0.4345], ["O", "4e", 0.2638, 0.7195, 0.1869], ["O", "4e", 0.2964, 0.1224, 0.0566], ["O", "4e", 0.3146, 0.5144, 0.1715], ["F", "4e", 0.1621, 0.5585, 0.7714], ["F", "4e", 0.3304, 0.1454, 0.4473]], "relaxed_in": "r²SCAN+U (U = 2.5 eV on Fe)", "starting_structure": "a measured one from the Crystallography Open Database"}, "ground_state": {"method": "r²SCAN+U", "program": "dft", "energy_above_hull_meV_per_atom": 0, "band_gap_eV": 2.49, "magnetic_order": "antiferromagnetic"}, "run_times": {"this_property": ["HSE06 single point with band energies (72 atoms, 6 k-points, bands at 1 k-point, spin-polarised): 2.2 min on 32 vCPUs (AMD EPYC)."]}}